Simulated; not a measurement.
{"formula": "CaZr2S4", "space_group": "Cmcm", "property": "Bader charges", "method": {"name": "r²SCAN, with Bader's analysis of the density", "program": "our DFT code", "known_error": "In our tests on over 100 crystals, our DFT code's and VASP's mean charges of an element differed by 0.01 e in the median, and by about 0.3 e at most, in perchlorates, where our DFT code's match a calculation with all the electrons."}, "notes": ["Sites are numbered by element in the order of the structure's list, and are given only where an element's atoms differ by 0.05 e or more.", "A Bader charge is not an oxidation state: in a salt it's usually smaller, and in an alloy it also counts how the atoms share the space.", "Our own script averages the atoms' charges, and gives any maximum of the density on a bond between two like atoms of a non-metal or metalloid to those atoms.", "Electrons between the atoms, as in an electride, count as an atom's unless the density has a maximum there."], "values": {"mean_charges_e": {"Ca": 1.54, "Zr": 1.96, "S": -1.36}, "charges_of_unlike_sites_e": {"S1": -1.46, "S2": -1.31, "S3": -1.34}, "mean_basin_volumes_Å3": {"Ca": 13.2, "Zr": 13.4, "S": 26.4}}, "structure": {"cell": {"a": 3.733, "b": 12.102, "c": 12.897}, "sites": [["Ca", "4c", 0, 0.1184, 0.25], ["Zr", "8f", 0, 0.3743, 0.0625], ["S", "4a", 0, 0, 0], ["S", "4c", 0, 0.4475, 0.25], ["S", "8f", 0, 0.2713, 0.6159]], "relaxed_in": "r²SCAN", "starting_structure": "a calculated one from the Alexandria database"}, "ground_state": {"method": "r²SCAN", "program": "our DFT code", "energy_above_hull_meV_per_atom": 66, "magnetic_order": "none"}, "run_times": {"this_property": ["Our DFT code, r²SCAN single point with Bader charges (14 atoms, 324 k-points): 18 s on 16 vCPUs (Intel Xeon)."]}}